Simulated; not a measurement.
{"formula": "Na2Sn3Cl8", "space_group": "C2/m", "property": "refractive index and optical absorption", "method": {"name": "r²SCAN+rVV10 by independent particles, moved to HSE06's gap, without excitons, local fields, phonons or spin–orbit coupling", "program": "dft", "known_error": "In our tests on 54 crystals with direct gaps over 1.2 eV, it missed the refractive index measured below the gap by 3% on average, while Abbe numbers were about a quarter too high, and absorption near the edge was often only half the measured."}, "notes": ["The onsets share the error of HSE06's gap. In our tests on 31 oxides and halides of Zn, Cd, Ga, In, Ge, Sn or Sb, HSE06's gap was nearly always narrower than the measured one, by 0.55 eV on average.", "Coordinates of k are in the reciprocal axes of the conventional cell.", "The remaining notes are on the crystal's structure and ground state.", "The gap of a halide in r²SCAN+rVV10 is typically 25 to 35% too narrow, by our tests."], "caution": "The crystal's structure or ground state is in some doubt; see the notes after the results.", "structure": {"cell": {"a": 12.89, "b": 8.028, "c": 7.087, "beta": 92.14}, "sites": [["Na", "4i", 0.2793, 0, 0.9775], ["Sn", "2a", 0, 0, 0], ["Sn", "4h", 0, 0.247, 0.5], ["Cl", "4i", 0.1427, 0, 0.3077], ["Cl", "4i", 0.3902, 0, 0.646], ["Cl", "8j", 0.1311, 0.2381, 0.8322]], "relaxed_in": "r²SCAN+rVV10", "starting_structure": "a calculated one from the Alexandria database"}, "values": {"refractive_index_at_long_wavelengths": 1.98, "electronic_permittivity": 3.93, "refractive_index_at_589_nm": 2.06, "refractive_index_at_589_nm_by_polarisation": {"along b": 2.06, "at 15° from a": 2.06, "at 17° from c": 2.07}, "birefringence_at_long_wavelengths": 0.013, "birefringence_at_589_nm": 0.012, "abbe_number": 16, "onset_of_direct_absorption_at_1_per_μm_eV": 3.66, "onset_above_band_gap_eV": 0.09, "onset_of_direct_absorption_at_10_per_μm_eV": 4.37, "direct_absorption_at_589_nm_per_μm": 0, "efficiency_of_an_ideal_solar_cell_0.5_μm_thick_by_direct_absorption_percent": 0.7}, "ground_state": {"method": "r²SCAN+rVV10", "program": "dft", "energy_above_hull_meV_per_atom": 81, "magnetic_order": "none"}, "notes_on_the_results": {"notes": ["Every transition is moved up by 0.56 eV, which makes the least direct gap 3.57 eV, as in HSE06. That is also its band gap.", "The transition across r²SCAN+rVV10's least direct gap, at the zone-boundary point k = (1, 0, 0), is weak: its Kane energy 2|p|²/m is 0.80 eV, as a mean over polarisations. The first transition at that point whose mean Kane energy is 1 eV or more lies 1.20 eV higher.", "Some polarisation reaches 1 per μm at 3.58 eV, and at 3.85 eV all of them do, a spread of 0.27 eV. The first polarisation lies at 8° from a and the last at 5° from c, 75° apart.", "Up to 11 eV, the mean ε₂, smoothed by 0.1 eV, has peaks of 4.4 at 4.7 eV, 6.7 at 6.0 eV and 4.9 at 7.6 eV.", "The remaining notes are on the crystal's structure and ground state.", "The crystal's relaxation moved far from the starting structure."]}, "run_times": {"this_property": ["HSE06 single point with band energies (13 atoms, 18 k-points, bands at 5 k-points): 22 s on 16 vCPUs (Intel Xeon).", "r²SCAN+rVV10 single point with independent-particle optics (13 atoms, 50 k-points, 124 bands, k·p interpolation between the k-points): 66 s on 4 vCPUs (Intel Xeon).", "r²SCAN+rVV10 single point with independent-particle optics (13 atoms, 50 k-points, 1 k-point for the optics, 28 empty bands): 40 s on 4 vCPUs (Intel Xeon).", "Together these used 13 vCPU-minutes."]}}